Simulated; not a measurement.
{"formula": "AgScO2", "space_group": "R-3m", "property": "point defect", "of": {"defect": "interstitial Ag"}, "method": {"name": "DD-RSH-CAM supercell at one k-point, with the atoms held where r²SCAN left them after a search in PBEsol, and corrected for its size", "program": "VASP 6.6.1, with our DFT code for the band gap and the permittivities, and pydefect 0.10.1 for the correction", "known_error": "This sort of defect wasn't checked systematically, but donors' levels deeper than 0.1 eV were 0.4 eV from measured ones on average, and anion vacancies' 0.2 eV."}, "notes": ["Charges from +3 to −3 were calculated, in a supercell of 64 atoms whose images lie 9.7 Å apart. There, at one mean-value k-point, away from Γ, VASP relaxed 14 defect structures with PBEsol, and then, with r²SCAN, the best at each charge that the defect held. A relaxation stops, often at its first step in the second functional, once it is predicted to gain under 4 meV more in the first or 8 meV in the second, and that gain is counted. One that runs out of steps may have up to 50 meV left. The size correction (after Kumagai and Oba) uses a static permittivity of 8.4 to 14.1 by axis.", "Only its likeliest places were calculated, so a lower one may have been missed.", "The remaining notes are on the crystal's structure and ground state.", "r²SCAN puts Cu's and Ag's filled d levels too high, so such a compound's gap is typically 0.8 to 1.5 eV too narrow, and can close."], "caution": "Some of these results are doubtful; see the notes after them.", "values": {"stable_charges": null, "transition_levels": null}, "structure": {"cell": {"a": 3.204, "c": 18.604}, "sites": [["Ag", "3a", 0, 0, 0], ["Sc", "3b", 0, 0, 0.5], ["O", "6c", 0, 0, 0.1116]], "relaxed_in": "r²SCAN", "starting_structure": "a calculated one from the Materials Project"}, "ground_state": {"method": "r²SCAN", "program": "our DFT code", "energy_above_hull_meV_per_atom": 0, "magnetic_order": "none"}, "notes_on_the_results": {"notes": ["VASP then ran DD-RSH-CAM on five of the defect's structures and on the perfect cell, with the atoms held. Those are the states that were stable in r²SCAN or might become so, with any other spin that lay lowest in PBEsol but that neither of the two could hold, and the hybrid hasn't tested any other charge. The valence-band top is the perfect cell's highest level, moved by r²SCAN's step from its k-point to the true top, and the gap of 4.2 eV is DD-RSH-CAM's by our DFT code. DD-RSH-CAM's share of exact exchange falls from 100% at short range to 19% at long range, which is the inverse of the crystal's electronic permittivity, and is half way between at 0.3 Å.", "Its levels in DD-RSH-CAM aren't settled, since at a charge of −2 a carrier has a wide orbital, which in so small a cell gains up to 0.3 eV too much by exchange with itself.", "Counting from the valence-band top, the study from r²SCAN's energies, in HSE06's gap of 3.5 eV, has (+1/0) at 2.68 eV; (0/−1) at 2.96 eV. That puts (+1/0) 0.83 eV and (0/−1) 0.55 eV below HSE06's conduction-band bottom.", "These further numbers aren't settled. By DD-RSH-CAM's own states, at +1, 0, −1, −2 and −3, (+1/0) lies 0.98 eV below the conduction-band bottom, (0/−1) lies 0.66 eV below the conduction-band bottom and (−1/−2) lies 0.02 eV below the conduction-band bottom. The energy of so spread an electron depends on the cell. At its one k-point, the perfect crystal's lowest empty level lies 0.34 eV above the conduction-band bottom, and the electron gains up to 0.35 eV by exchange with itself."]}, "run_times": {"this_property": ["Our DFT code, r²SCAN DFPT permittivity and Born charges with their ground state (4 atoms, 196 k-points, further k-points of its own for the field's response): 12 s on 4 vCPUs (AMD EPYC).", "Our DFT code, RPA@r²SCAN dielectric matrix at one q-point with its ground state (4 atoms, 16 k-points, 495 empty bands, 150 eV screening cutoff): 4 s on 4 vCPUs (AMD EPYC).", "Our DFT code, DD-RSH-CAM single point (4 atoms, 196 k-points): 16 s on 16 vCPUs (AMD EPYC).", "Our DFT code, DD-RSH-CAM's screened stand-in single point with band energies, 2 runs (4 atoms, 196 k-points): 18 s (bands at 1 k-point) and 23 s (bands at 2 k-points) on 16 vCPUs (AMD EPYC).", "Our DFT code, r²SCAN single point (4 atoms, 196 k-points): 5 s on 4 vCPUs (AMD EPYC).", "Our DFT code, HSE06 single point with band energies, 2 runs (4 atoms, 196 k-points): 13 s (bands at 1 k-point) and 21 s (bands at 2 k-points) on 16 vCPUs (AMD EPYC).", "Our DFT code, r²SCAN single point with band energies (4 atoms, 432 k-points, bands at 4 k-points): 6 s on 4 vCPUs (AMD EPYC).", "Our DFT code, r²SCAN DFPT Γ-point phonons, permittivity and Born charges with their ground state (4 atoms, 196 k-points, further k-points of its own for the field's response): 20 s on 4 vCPUs (AMD EPYC).", "pydefect, finite-size charge corrections, 20 runs: 2 to 5 s each on 4 vCPUs, summing to 60 s.", "Its runs, timed or not, include those on the perfect crystal, and the semilocal search for the defect's structures."]}}